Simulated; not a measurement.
{"material": "amorphous Sn₇₁Ga₂₁In₈ oxide", "nominal_atomic_percent": {"Ga": 7.36, "In": 2.8, "O": 64.97, "Sn": 24.87}, "how_its_cells_were_made": "The learned potential PET-MAD-S 1.6 cooled 6 melts of about 99 atoms (starting temperature 3400 to 3700 K) at 74 to 81 K/ps, with its pressure corrected to DFT's, to 45% of their starting temperature, and then to 300 K in a few ps. VASP, in r²SCAN+rVV10 without spin, then relaxed each glass's atoms and volume at 0 K. Springs kept the hot anions from pairing. So fast a quench leaves more disorder than a real glass has, and the composition may really crystallise or unmix.", "cell": "Number 1 of 6. One cell's values scatter about the glass's.", "atoms_in_the_cell": {"Ga": 7, "In": 3, "O": 65, "Sn": 25}, "structure": {"method": "A learned potential's quench, last relaxed in r²SCAN+rVV10 by our DFT code.", "cubic_cell_side_angstrom": 10.815, "positions_angstrom": {"Ga": [[1.88, 3.81, 1.54], [1.84, 6.33, 3.2], [6.42, 5.68, 2.3], [4.24, 4.81, 3.97], [4.01, 6.02, 0.98], [6.12, 8.86, 10.5], [2.16, 6.19, 6.39]], "In": [[8.57, 1.73, 6.8], [0.25, 8.92, 10.42], [0.8, 1.33, 8.6]], "O": [[7.79, 8.07, 10.45], [2.4, 7.03, 1.58], [1.81, 2.21, 6.91], [6.98, 5.64, 9.2], [9.27, 9.23, 6.08], [2.28, 2.08, 1.36], [2.23, 1.09, 4.59], [3.9, 4.28, 5.68], [4.67, 6.24, 2.76], [10.22, 8.15, 8.69], [2.6, 4.56, 3.06], [5.36, 2.2, 0.2], [1.01, 4.48, 5.74], [4.41, 7.28, 6.76], [2.98, 4.65, 0.18], [10.24, 7.81, 1.2], [2.21, 5.6, 8.11], [5.4, 8.15, 8.9], [4.71, 4.57, 8.58], [1.78, 10.01, 1.9], [0.31, 6.89, 6.16], [10.02, 2.14, 0.64], [3.84, 8.97, 3.08], [7.27, 0.23, 6.69], [0.81, 3.29, 9.36], [0.67, 9.38, 4.73], [6.6, 9.53, 1.48], [4.78, 7.68, 0.49], [0.98, 0.09, 10.25], [6.64, 10.81, 9.91], [9.49, 1.32, 8.66], [5.19, 0.87, 3.37], [8.56, 4.15, 2.89], [8.67, 8.92, 3.57], [4.63, 1.41, 6.18], [6.03, 4.29, 3.52], [8.19, 0.97, 4.07], [2.89, 6.74, 4.71], [9.35, 10.17, 0.32], [5.7, 5.01, 0.73], [3.19, 2.08, 9.03], [6.74, 2.61, 5.5], [0.15, 2.87, 3.3], [6.2, 9.34, 4.99], [7.66, 7.41, 7.34], [9.69, 5.21, 8.33], [10.3, 0.4, 2.67], [0.28, 4.58, 1.02], [4.38, 10.48, 0.35], [10.34, 1.13, 5.7], [6.05, 2.38, 8.43], [9.15, 3.56, 5.89], [2.1, 8.02, 7.21], [7.91, 6.74, 2.24], [3.45, 9.68, 5.5], [6.53, 4.83, 6.6], [8.68, 6.07, 5.13], [2.38, 8.54, 10.08], [8.1, 3.09, 10.06], [7.67, 1.42, 1.43], [1.23, 10.44, 7.44], [9.07, 5.64, 0.0], [3.93, 10.48, 8.19], [0.09, 6.19, 3.48], [6.23, 6.83, 4.73]], "Sn": [[3.52, 8.51, 8.4], [2.32, 10.06, 3.85], [7.8, 7.99, 5.3], [8.43, 1.0, 10.36], [8.66, 6.83, 9.13], [8.45, 8.72, 1.54], [5.23, 3.27, 6.77], [9.73, 10.42, 4.45], [7.54, 4.39, 4.83], [4.61, 8.04, 4.78], [2.92, 0.52, 6.57], [6.22, 3.88, 9.97], [10.1, 5.26, 6.35], [3.28, 8.84, 1.08], [5.92, 6.41, 7.7], [0.86, 2.56, 5.11], [6.26, 0.6, 5.04], [0.78, 0.89, 1.22], [5.82, 0.64, 1.55], [4.85, 0.99, 9.45], [9.14, 2.19, 2.66], [2.73, 4.04, 9.1], [9.76, 5.85, 1.95], [0.27, 8.76, 6.85], [9.96, 3.98, 10.17]]}}, "density": {"method": "The volume that VASP's r²SCAN+rVV10 gave after the learned potential's quench.", "known_error": "It was 4% from the measured density (root mean square) in 45 oxide glasses and dense films.", "g_per_cm3": 6.35}, "thermal_conductivity": {"method": "Calculated by the harmonic theory of Allen and Feldman, in r²SCAN+rVV10 without spin, by our plane-wave PAW DFT code. That relaxed the cell's atoms again at its volume, to 0.003 eV/Å, and found its force constants by perturbation theory, at 500 eV and Γ. They were interpolated to 4×4×4 wavevectors, with the long-ranged forces of the Born charges. A mode's diffusivity sums its couplings to the others by the heat flux, and we gave that sum's delta function a Gaussian's standard deviation of 1.1 meV, which is four spacings of the lower half of the modes. The modes have Bose–Einstein statistics, and the structure is frozen at every temperature. Anharmonicity, the long free paths of sound waves, any electrons' heat and a film's interfaces are left out.", "known_error": "It usually reads low, and it failed its check on films. For about 55 bulk oxide glasses at room temperature, it gave a median 0.8 of the measured value, and 0.65 to 1.1 for eight in ten. About a quarter of those were measured as diffusivities, which we multiplied by our own heat capacities. For 19 oxide and nitride films the median was 0.8 too, but that range was 0.5 to 1.6, and it predicted the changes between one laboratory's films no better than assuming none. In–Zn and In–Ga–Zn oxides read 0.45 to 0.75, and no oxide of Hf or Zr could be checked. Other temperatures are nearly unchecked, and the cold values can be much lower still, as Si₃N₄'s was at 100 K.", "at_300_k_w_per_m_k": 0.805, "along_x_y_and_z_at_300_k_w_per_m_k": [0.794, 0.783, 0.836], "by_temperature_w_per_m_k": {"100 K": 0.436, "150 K": 0.581, "200 K": 0.682, "250 K": 0.754, "300 K": 0.805, "400 K": 0.868, "500 K": 0.902, "600 K": 0.923}}, "dielectric_response": {"method": "Perturbation theory in r²SCAN+rVV10 by our DFT code, on a shifted 2×2×2 mesh, with the ions' part from the harmonic modes at Γ. One soft mode can dominate that part in a cell.", "known_error": "These weren't themselves checked against measurements. In 356 oxide cells both constants were a median 2% above those of a method in VASP, whose static constant erred by about 25% against measured oxides. That one was 1.6 to 1.8 times too high for five of nine films with much La or Zr, and only 0.4 to 0.6 of the four highest measured constants, those of Nb₂O₅, SrTa₂O₆, LaLuO₃ and a bismuth borate.", "electronic_dielectric_constant": 4.2, "static_dielectric_constant": 14.4, "mean_born_charges_e": {"Ga": 3.12, "In": 3.29, "O": -2.07, "Sn": 4.11}}, "run_times": ["r²SCAN+rVV10 relaxation, perturbation theory with a field and Allen–Feldman sums in our DFT code (100 atoms): 663 s on 16 vCPUs (AMD EPYC)."]}